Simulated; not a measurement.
{"formula": "Ba12Pt5Ag", "space_group": "C2/m", "property": "relaxed structure and formation energy", "method": {"name": "r²SCAN+rVV10", "program": "our DFT code", "known_error": "On layered crystals in our tests, it missed measured formation enthalpies by 0.08 eV per atom and volumes by 1.9% on average. Its competing phases and elements may have used any of our builds. Put on one zero, their energies agreed within 0.13 meV per atom in nine of ten, but about one magnetic run in fifty ended in another state."}, "notes": ["The values with spin–orbit coupling rest on a further run, with no atom moved. All the others leave it out. In our tests on six compounds, our DFT code and VASP differed by 0.01 eV per atom on average in the coupling's effect on the formation energy.", "The hull is built from a list of measured and predicted phases of these elements, in the same method. Most of those were relaxed by a learned potential and then loosely by DFT, which in a few left the potential's cell as it was.", "In our tests the cohesive energies of 22 transition metals missed by 0.4 eV per atom on average, and a compound carries its elements' errors in proportion.", "The states at the Fermi level are averaged over about 0.1 eV.", "A label such as Ba1 counts that element's sites, in the structure's order.", "The formation energy is relative to bcc Ba, fcc Pt and fcc Ag.", "Our list of phases has no other structure of this formula, so none was compared."], "values": {"formation_energy_eV_per_atom": -0.577, "energy_above_hull_meV_per_atom": 14, "cohesive_energy_eV_per_atom": 3.94, "band_gap_eV": 0.0, "states_at_fermi_level_per_eV_per_atom": 0.55, "unenhanced_sommerfeld_coefficient_mJ_per_K2_per_mol_of_atoms": 1.29, "density_g_per_cm3": 5.55, "volume_Å3_per_atom": 45.41, "magnetic_order": "none", "formation_energy_with_spin_orbit_eV_per_atom": -0.536, "band_gap_with_spin_orbit_eV": 0.0, "states_at_fermi_level_with_spin_orbit_per_eV_per_atom": 0.55, "dimensions_of_bonding": 2, "is_polar": false, "nearest_neighbours_Å": {"Ba–Pt": 3.11, "Ba–Ag": 3.3}, "neighbours": {"Ba1 and Ba4": "2 Pt at 3.11 Å and 1 Ag at 3.30 Å", "Ba2 and Ba3": "3 Pt at 3.11 to 3.14 Å", "Pt1, Pt2 and Pt3": "6 Ba at 3.11 to 3.14 Å [octahedron, angles 85 to 95°]", "Ag": "6 Ba at 3.30 Å [octahedron, angles 85 to 95°]"}, "lowest_mixture_of_other_formulas": [{"formula": "Ba2Pt", "space_group": "R-3m", "share_of_atoms": 0.667, "formation_energy_eV_per_atom": -0.668, "structure_is_from": "Alexandria"}, {"formula": "Ba3Pt", "space_group": "R-3", "share_of_atoms": 0.222, "formation_energy_eV_per_atom": -0.534, "structure_is_from": "our own calculations"}, {"formula": "BaAg", "space_group": "Pnma", "share_of_atoms": 0.111, "formation_energy_eV_per_atom": -0.242, "structure_is_from": "the Materials Project"}], "energy_above_that_mixture_meV_per_atom": 14}, "structure": {"cell": {"a": 7.928, "b": 13.732, "c": 15.247, "beta": 100}, "sites": [["Ba", "4i", 0.1863, 0, 0.6163], ["Ba", "4i", 0.3712, 0, 0.1128], ["Ba", "8j", 0.1301, 0.1666, 0.8903], ["Ba", "8j", 0.2151, 0.3238, 0.6164], ["Pt", "2a", 0, 0, 0], ["Pt", "4g", 0, 0.3343, 0], ["Pt", "4h", 0, 0.1667, 0.5], ["Ag", "2d", 0, 0.5, 0.5]], "relaxed_in": "r²SCAN+rVV10", "before_relaxation": {"source": "a calculated one from the Alexandria database", "space_group": "C2/m", "cell": {"a": 7.986, "b": 14.155, "c": 15.126, "beta": 90.24}, "sites": [["Ba", "4i", 0.1455, 0, 0.6168], ["Ba", "4i", 0.3364, 0, 0.1119], ["Ba", "8j", 0.1634, 0.1667, 0.89], ["Ba", "8j", 0.1744, 0.3236, 0.6158], ["Pt", "2a", 0, 0, 0], ["Pt", "4g", 0, 0.3341, 0], ["Pt", "4h", 0, 0.1659, 0.5], ["Ag", "2d", 0, 0.5, 0.5]]}}, "notes_on_the_results": {"notes": ["DFT reaches this structure both by itself and after a learned potential has taken the relaxation's first steps. No distortion of lower symmetry was looked for, except any that an order of spins or orbitals brings, so the crystal may be unstable against one.", "The strongest bonds, judged by their lengths, form layers, and the shortest contact between those is Ba–Ba at 4.85 Å.", "No lower state came from starting with parallel spins."]}, "run_times": {"relaxation_and_ground_state": ["The learned potential PET-MAD, first guess at the structure, which DFT may not use (18 atoms): 13 s on 4 vCPUs (Intel Xeon).", "Our DFT code, r²SCAN+rVV10 single point, 3 runs (18 atoms): from 30 s (50 k-points, light settings) to 11 min (12 k-points, spin-polarised) on 4 vCPUs, summing to 13 min.", "Our DFT code, r²SCAN+rVV10 single point, 2 runs (18 atoms, spin-polarised): 4 s (50 k-points, light settings) and 4 s (12 k-points) on one H100 GPU.", "Our DFT code, r²SCAN+rVV10 relaxation, 2 runs (18 atoms): 75 s (16 k-points, 6 steps) and 2.0 min (48 k-points, 5 steps) on 4 vCPUs.", "Our DFT code, r²SCAN+rVV10 relaxation, 2 runs (18 atoms): 9 s (24 k-points, 4 steps) and 26 s (120 k-points, 2 steps) on 16 vCPUs (AMD EPYC).", "Our DFT code, r²SCAN+rVV10 single point with band energies (18 atoms, 60 k-points, bands at 119 k-points): 4 s on one H100 GPU.", "Our DFT code, r²SCAN+rVV10 single point with density of states (18 atoms, 30 k-points, 240-point k-mesh for the density of states): 4 s on one H100 GPU.", "Our DFT code, r²SCAN+rVV10+SOC single point with density of states (18 atoms, 30 k-points, 240-point k-mesh for the density of states): 64 s on 16 vCPUs (AMD EPYC).", "Together these used 94 vCPU-minutes and 16 s of an H100."]}}